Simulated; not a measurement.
{"formula": "Tl2TeI6", "space_group": "P2_1/c", "property": "relaxed structure and ground state", "method": {"name": "vdW-DF2", "program": "VASP 6.6.1", "in_general": "The crystal is relaxed with density functional theory in VASP, a plane-wave PAW code, using vdW-DF2, a nonlocal van der Waals functional, with spin. DFT starts from a learned potential's guess (PET-MAD or PET-OMat) where that lies near the starting structure, and from the starting structure too where the guess goes far. A few collinear magnetic orders are tried wherever a moment survives, and the relaxation keeps the starting symmetry unless such an order lowers it. All this is at 0 K, for perfectly ordered crystals, without zero-point energy, spin–orbit coupling or a Hubbard U. VASP gives the energies, forces and stresses, and our own optimiser moves the atoms and the cell, with the stress corrected for the finite cutoff.", "caveats": ["Spin–orbit coupling, which is left out, may narrow this gap. In our tests on 202 insulators with thallium, pooled over methods from PBE and r²SCAN to hybrids and G₀W₀, it took 0.15 eV off the gap in the median, and up to 1.0."]}, "structure": {"cell": {"a": 8.175, "b": 8.624, "c": 14.264, "beta": 124.17}, "sites": [["Tl", "4e", 0.2827, 0.0863, 0.7553], ["Te", "2a", 0, 0, 0], ["I", "4e", 0.1616, 0.0059, 0.2543], ["I", "4e", 0.232, 0.6969, 0.0396], ["I", "4e", 0.3545, 0.198, 0.0462]], "relaxed_in": "vdW-DF2", "starting_structure": "a measured one from the Crystallography Open Database", "before_relaxation": {"space_group": "P2_1/c", "cell": {"a": 7.765, "b": 8.174, "c": 13.756, "beta": 124.2}, "sites": [["Tl", "4e", 0.2902, 0.0815, 0.7551], ["Te", "2a", 0, 0, 0], ["I", "4e", 0.1817, 0.0024, 0.2526], ["I", "4e", 0.2366, 0.7084, 0.025], ["I", "4e", 0.3555, 0.1926, 0.0439]]}}, "values": {"volume_Å3_per_atom": 46.22, "density_g_per_cm3": 5.18, "formation_energy_eV_per_atom": -0.429, "band_gap_eV": 1.31, "least_direct_gap_eV": 1.4, "magnetic_order": "none"}, "measured": ["Measured at an unlisted temperature: a = 7.765 Å, b = 8.174 Å, c = 13.756 Å and β = 124.20° (Journal of Alloys and Compounds 367, 115, 2004; COD 1533514). The relaxed volume is 15.2% larger. In the measured cell, the relaxed fractional coordinates put every atom within 0.25 Å of its measured place."], "notes_on_the_results": {"notes": ["Relaxed Tl₂TeI₆: space group P2_1/c, 18 atoms in the primitive cell, 46.22 Å³ per atom, 5.18 g/cm³", "Neighbours: Tl has 8 I at 3.64 to 4.05 Å [1 more I at 4.69 Å]. Te has 6 I (4 at 3.09 and 2 at 3.10 Å) [TeI₆ octahedron]. I1 has 1 Te at 3.09 Å and 2 Tl at 3.64 and 3.65 Å. I2 has 1 Te at 3.09 Å and 3 Tl (1 at 3.76, 1 at 3.84 and 1 at 4.05 Å). I3 has 1 Te at 3.10 Å and 3 Tl (1 at 3.66, 1 at 3.83 and 1 at 3.97 Å).", "DFT ends in this structure both from the starting structure and from a learned potential's guess.", "Formation energy: −0.429 eV per atom, from hcp Tl (space group P6_3/mmc), trigonal Te (space group P3_121) and solid I₂ (space group Cmce).", "Magnetism: no moments survive from a start with parallel spins.", "Band gap (vdW-DF2): 1.31 eV, indirect, from a point near k = (0.05, 0.2, −0.18) to the zone-boundary point k = (0.5, 0, 0). The least direct gap is 1.40 eV, at a point near k = (0.43, 0, −0.81). Spin–orbit coupling, which is left out, may narrow this gap. In our tests on 202 insulators with thallium, pooled over methods from PBE and r²SCAN to hybrids and G₀W₀, it took 0.15 eV off the gap in the median, and up to 1.0. Here k is in the reciprocal axes of the conventional cell."]}, "run_times": {"this_calculation": ["VASP, vdW-DF2 single point, 2 runs (18 atoms, 8 k-points, spin-polarised, light settings): 2.1 to 2.2 min each on 32 vCPUs (AMD EPYC).", "The learned potential PET-OMat, finite-difference Hessian to precondition DFT's relaxation, 4 runs (18 atoms): 9 to 11 s each on 4 vCPUs (AMD EPYC), summing to 38 s.", "VASP, vdW-DF2 relaxation, 4 runs (18 atoms): from 3.8 min (4 k-points, 4 steps) to 20 min (8 k-points, 9 steps) on 32 vCPUs, summing to 37 min.", "VASP, vdW-DF2 single point with band energies (18 atoms, 12 k-points, bands at 119 k-points): 7.8 min on 32 vCPUs (AMD EPYC).", "Together these used 26 vCPU-hours."]}}